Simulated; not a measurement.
{"formula": "Y4Fe4In", "space_group": "C2/m", "property": "magnetic ground state among collinear orders", "method": {"name": "r²SCAN", "program": "dft", "known_error": "On metals of V to Ni other than oxides and halides in our tests, it told rightly whether a magnet has a net moment or is an antiferromagnet in 82 of 96, made strong magnets' net moments 14% too large on average, and gave moments to 13 of 22 that have no magnetic order. Its competing phases and elements may have used any of our builds. Put on one zero, their energies agreed within 0.13 meV per atom in nine of ten, but about one magnetic run in fifty ended in another state."}, "notes": ["The moments are spins alone, and a site's is that within a sphere whose radius is about 0.4 of its atom's shortest bond.", "A label such as Y1 counts that element's sites, in the structure's order.", "r²SCAN puts the magnetic metals Cr, Fe and Co too low in energy beside many of their compounds, so one that has been made can seem unstable, most of all where that element is among its competing phases.", "Plain r²SCAN's moments in the antiferromagnetic metals that we tested were about right where the measured ones are large, but 1 to 2 μB too high where those are about 2 μB or less. Plain r²SCAN also gives moments, small or large, to many metals that have no magnetic order."], "caution": "Some of these results are doubtful; see the notes after them.", "values": {"magnetic_order": "antiferromagnetic", "kind_of_order_is_decided_in_this_method": true, "net_moment_μB_per_formula_unit": 0.0, "site_moments_μB": {"Y1": [0.06, -0.06], "Fe1": [2.48, -2.48], "Fe2": [2.55, -2.55]}, "list_of_orders": [{"order": "the ground state's order (spins opposed in none of the Fe1–Fe2 pairs at 2.32 Å, none of the Fe1–Fe1 pairs at 2.35 Å, all of the Fe2–Fe2 pairs at 3.19 Å, all of the Fe1–Fe1 pairs at 4.41 Å and half at 4.87 Å)", "energy_meV_per_magnetic_atom": -46}, {"order": "spins opposed in none of the Fe1–Fe2 pairs at 2.32 Å, none of the Fe1–Fe1 pairs at 2.35 Å, all of the Fe2–Fe2 pairs at 3.19 Å, none of the Fe1–Fe1 pairs at 4.41 Å and all at 4.87 Å", "energy_meV_per_magnetic_atom": -21}, {"order": "spins opposed in none of the Fe1–Fe2 pairs at 2.32 Å, none of the Fe1–Fe1 pairs at 2.35 Å, none of the Fe2–Fe2 pairs at 3.19 Å, all of the Fe1–Fe1 pairs at 4.41 Å and half at 4.87 Å", "energy_meV_per_magnetic_atom": -19.1}, {"order": "parallel spins", "energy_meV_per_magnetic_atom": 0}, {"order": "spins opposed in all of the Fe1–Fe2 pairs at 2.32 Å, none of the Fe1–Fe1 pairs at 2.35 Å, none of the Fe2–Fe2 pairs at 3.19 Å, none of the Fe1–Fe1 pairs at 4.41 Å and none at 4.87 Å", "energy_meV_per_magnetic_atom": 113}]}, "structure": {"cell": {"a": 10.598, "b": 4.407, "c": 8.88, "beta": 109.99}, "sites": [["Y", "4i", 0.1068, 0, 0.3904], ["Y", "4i", 0.2405, 0, 0.8359], ["Fe", "4i", 0.402, 0, 0.3865], ["Fe", "4i", 0.4641, 0, 0.1604], ["In", "2a", 0, 0, 0]], "relaxed_in": "r²SCAN", "starting_structure": "a guess, made by putting other elements into a known structure and scaling its cell"}, "ground_state": {"method": "r²SCAN", "program": "dft", "energy_above_hull_meV_per_atom": 205}, "notes_on_the_results": {"notes": ["By their coarse meshes of k-points, the list's energies can be several meV off.", "Spins are parallel out to 2.35 Å, and opposed in all of the Fe2–Fe2 pairs at 3.19 Å and in none of the Fe1–Fe2 pairs at 3.78 Å. The spins form (1 1 −1) layers 1.2 to 1.5 Å apart, three up and three down.", "This is the lowest state found from 36 collinear starts. The list's distances and energies, per Fe, are from rougher runs with fewer k-points, on one structure close to the final one. With the two compared states relaxed and with the full k-points, this state lies 36 meV per Fe below parallel spins. The list leaves out further states, from −14.9 up.", "In its magnetic order, a distortion shifts atoms by up to 0.03 Å, which is averaged out in the structure that is given."]}}